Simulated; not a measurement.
{"formula": "AgBO2", "space_group": "Cc", "property": "Pockels effect", "method": {"name": "r²SCAN perturbation theory for χ⁽²⁾, the Raman tensors, the Born charges and the vibrations at Γ, in a clamped cell at 0 K and at low optical frequency", "program": "The DFT code, with our own scripts for combining those by Veithen, Gonze and Ghosez's formula", "known_error": "In our tests on ten bulk crystals with gaps over 1.5 eV in r²SCAN, a main entry was typically 16% from the measured one and 0.6 to 1.3 times it, but three or four times off against films of AlN and GaN, and other entries were rougher."}, "notes": ["r is in Voigt's notation, with x along a, y along b and z normal to both. Symmetry gives the entries that aren't listed, and all change sign in the inverted crystal.", "Each largest value is over all polarisations of the light and directions of the field. The field's sense, which isn't given, is the one that makes r positive, and its parts' signs follow that.", "A field E changes the refractive index n by −n³rE/2.", "The electrons' and the ions' parts are given for the six largest entries only.", "The remaining notes are on the crystal's structure and ground state.", "r²SCAN puts Cu's and Ag's filled d levels too high, so such a compound's gap is typically 0.8 to 1.5 eV too narrow, and can close."], "caution": "The crystal's structure or ground state is in some doubt; see the notes after the results.", "values": {"largest_r_pm_per_V": 4.41, "largest_n3r_pm_per_V": 27.1, "largest_n3r_over_the_permittivity_along_the_field_pm_per_V": 3.81, "of_the_largest_r": {"light_polarised": "at θ = 63° from z and φ = 0° from x", "field": "at θ = 12° from z and φ = 0° from x", "electrons_part_pm_per_V": 0.4, "ions_part_pm_per_V": 4.01, "clamped_permittivity_along_the_field": 7.47, "vibrations_that_give_most": [{"frequency_cm-1": 52, "part_pm_per_V": 2.65, "kinetic_energy": "81% on Ag and 14% on O"}, {"frequency_cm-1": 81, "part_pm_per_V": 0.61, "kinetic_energy": "54% on O, 27% on Ag and 19% on B"}]}, "of_the_largest_n3r": {"light_polarised": "at θ = 48° from z and φ = 0° from x", "field": "at θ = 9° from z and φ = 0° from x", "refractive_index": 1.849, "r_pm_per_V": 4.29, "electrons_part_pm_per_V": 0.51, "ions_part_pm_per_V": 3.77, "vibrations_that_give_most": [{"frequency_cm-1": 52, "part_pm_per_V": 2.55, "kinetic_energy": "81% on Ag and 14% on O"}, {"frequency_cm-1": 81, "part_pm_per_V": 0.51, "kinetic_energy": "54% on O, 27% on Ag and 19% on B"}]}, "of_the_largest_n3r_over_the_permittivity": {"light_polarised": "at θ = 44° from z and φ = 0° from x", "field": "at θ = 16° from z and φ = 180° from x", "refractive_index": 1.858, "r_pm_per_V": 3.81, "electrons_part_pm_per_V": 0.35, "ions_part_pm_per_V": 3.46, "clamped_permittivity_along_the_field": 6.42, "vibrations_that_give_most": [{"frequency_cm-1": 52, "part_pm_per_V": 2.68, "kinetic_energy": "81% on Ag and 14% on O"}]}, "r_pm_per_V": {"r13": 3.88, "r33": 2.87, "r23": -1.94, "r42": -1.31, "r11": 1.04, "r53": 0.8, "r31": 0.25, "r21": 0.22, "r62": -0.06, "r51": 0.01}, "electrons_parts_pm_per_V": {"r13": 0.08, "r33": 0.63, "r23": -0.77, "r42": -0.68, "r11": 0.58, "r53": 0.13}, "ions_parts_pm_per_V": {"r13": 3.8, "r33": 2.24, "r23": -1.17, "r42": -0.63, "r11": 0.46, "r53": 0.67}, "refractive_indices_for_light_polarised": {"at θ = 77° from z and φ = 180° from x": 1.76, "along b": 1.788, "at θ = 13° from z and φ = 0° from x": 1.898}}, "structure": {"cell": {"a": 4.263, "b": 12.31, "c": 4.413, "beta": 99.51}, "sites": [["Ag", "4a", 0, 0.2405, 0], ["B", "4a", 0.1445, 0.0493, 0.6115], ["O", "4a", 0.0832, 0.0366, 0.2938], ["O", "4a", 0.2612, 0.1445, 0.7315]], "relaxed_in": "r²SCAN", "starting_structure": "a calculated one from the Open Quantum Materials Database"}, "ground_state": {"method": "r²SCAN", "program": "dft", "energy_above_hull_meV_per_atom": 63, "magnetic_order": "none"}, "notes_on_the_results": {"notes": ["The electrons' response keeps r²SCAN's own gap, which is about 1.7 eV on its k-mesh, though a mesh can miss the band edges. The cell is clamped, as above its acoustic resonances, so the part that a piezoelectric strain adds is left out.", "An error of 0.06 eV/Å² in the force constants could change the r in the largest n³r over the permittivity by up to about 0.40 pm/V.", "The remaining notes are on the crystal's structure and ground state.", "Another structure of this formula, one from the Materials Project in space group Pbcn, lies 63 meV per atom below the crystal."]}, "run_times": {"this_property": ["r²SCAN DFPT Raman tensors and χ⁽²⁾ with their ground state (8 atoms, 180 k-points, 7×7×7 k-mesh for the density and further k-points of its own for the field's response): 2.1 min on 16 vCPUs (AMD EPYC).", "r²SCAN DFPT Γ-point phonons, permittivity and Born charges with their ground state (8 atoms, 135 k-points, further k-points of its own for the field's response): 34 s on 16 vCPUs (AMD EPYC).", "Together these used 43 vCPU-minutes."]}}